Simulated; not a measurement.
{"subject": "Segregation of Ru in place of Ni to the coincidence interface of NiAl(110) with two sheets of graphene", "series": ["Guests in place of Ni at the coincidence interface of NiAl(110) with two sheets of graphene, in which the guest changes", "Ru in place of Ni at the interfaces of NiAl (CsCl type), in which the other material or the faces that meet changes"], "method": "Plane-wave PAW r²SCAN+rVV10, at a cutoff of 480 eV, with no spin–orbit coupling, zero-point energy or entropy. The periodic cell has 188 sites and one guest for every 1.04 nm² of the interface, 8.6 Å from its images. Its size is fixed, and its second interface, whose atoms are held, is 13.7 Å away across the NiAl. The learned potential PET-MAD proposed forms at the interface from 84 starts. r²SCAN+rVV10 relaxed 13 of those forms, mostly the likeliest to be lowest. The perfect crystal, in a cell of 128 sites, was searched likewise. Throughout, the perfect crystal included, the guest replaces one Ni atom. It may prefer another sort of site, which isn't compared here. A guest beside a vacancy wasn't tried, and a large one may lie lower there. Nor was it tried on the sites of the C or inside that, where it may lie lower. Relaxations ran to 0.015 eV/Å, looser than the program's default, on 5 k-points with a Gaussian smearing of 0.25 eV. Each energy is a single point on 29 k-points, at a smearing of 0.15 eV, with a search for lower electronic states, extrapolated to no smearing. In those the program solves a few k-points and interpolates to the rest, which isn't its default, and the search's trials take a coarser mesh. The other cells' meshes are about as dense. The other methods are such single points on r²SCAN+rVV10's lowest structures, scaled to their own volume of NiAl: rev-vdW-DF2 (390 eV, lengths × 1.0083) and RPBE+D4 (390 eV, lengths × 0.9979). Neighbours are an element's atoms up to 1.25 times as far as its nearest. A segregation energy is a form's energy less that of the guest's lowest form in the perfect crystal, so a negative one means that the interface binds it. Whether the guest would dissolve or precipitate isn't tested.", "known_errors": "In our tests on 6 cases at interfaces, twice the area moved the lowest segregation energy by 0.04 eV on average (8% of the mean size, and at most 0.11 eV), and the change in the work of separation by 0.07 eV on average (8% of the mean size, and at most 0.18 eV). Harder searches on other potentials found a form over 0.05 eV lower, in the bulk or at the interface, in none of 20 random cases, and on the faces in 4 of 20. None of those tests had a compound wire or SiO2. ", "lab_check": "Too few measurements could be compared to pass or fail our segregation energies at interfaces. Against the only one, a loosely measured enthalpy at Al's interface with Al₂O₃, r²SCAN bound the guest too weakly, by 57% of the measured size.", "clean_interface": {"method": "r²SCAN+rVV10", "surface_cells_of_wire_and_partner": [9, 20], "angle_between_their_shortest_lattice_vectors_deg": 30.0, "wire_strain_percent": 0, "partner_principal_strains_percent": [0.8, -1.2], "wire_thickness_A": 13.7, "partner_thickness_A": 7.0, "wire_atoms_in_a_full_layer": 18, "wire_atoms_added_at_the_interface": 0, "wires_outer_layers": [{"atoms": 18, "spacing_from_the_partners_first_layer_A": 3.64}], "pairs_across_the_interface": {"Al-C": {"shortest_A": 3.58}, "Ni-C": {"shortest_A": 3.73}}, "work_of_separation_J_m2": 0.39, "work_of_parting_one_layer_within_the_wire_J_m2": 4.08, "found_by": "learned potentials' searches over translations and the number of the wire's formula units, with the lowest forms relaxed in r²SCAN+rVV10. The orientation and termination were chosen, and the interface was kept sharp."}, "in_the_perfect_crystal": [{"form": "in place of Ni", "r²SCAN+rVV10": {"site_without_the_guest": {"neighbours": "8 Al at a mean 2.47 Å and 6 Ni at a mean 2.86 Å", "Voronoi_volume_A3": 11.7}, "guest_to_neighbours_A": {"Al": [2.51, 2.51, 2.51, 2.51, 2.51, 2.51, 2.51, 2.51], "Ni": [2.85, 2.85, 2.85, 2.85, 2.85, 2.85]}, "guest_Voronoi_volume_A3": 12.0, "largest_move_of_the_host_A": 0.04, "guest_Bader_charge_e": -3.12}}], "at_the_interface": [{"form": "in place of Ni, 3.9 Å from the plane", "such_places_per_nm2": 0.96, "r²SCAN+rVV10": {"site_without_the_guest": {"neighbours": "8 Al at a mean 2.49 Å and 6 Ni at a mean 2.83 Å", "Voronoi_volume_A3": 11.8}, "guest_to_neighbours_A": {"Al": [2.5, 2.5, 2.51, 2.51, 2.51, 2.51, 2.58, 2.58], "Ni": [2.82, 2.82, 2.85, 2.85, 2.88, 2.88]}, "guest_Voronoi_volume_A3": 12.2, "largest_move_of_the_host_A": 0.07, "guest_Bader_charge_e": -2.92, "segregation_energy_eV": 0.09}}, {"form": "in place of Ni, 3.9 Å from the plane", "such_places_per_nm2": 1.92, "r²SCAN+rVV10": {"site_without_the_guest": {"neighbours": "8 Al at a mean 2.49 Å and 6 Ni at a mean 2.83 Å", "Voronoi_volume_A3": 11.8}, "guest_to_neighbours_A": {"Al": [2.5, 2.5, 2.51, 2.51, 2.51, 2.51, 2.58, 2.59], "Ni": [2.82, 2.82, 2.85, 2.85, 2.88, 2.88]}, "guest_Voronoi_volume_A3": 12.2, "largest_move_of_the_host_A": 0.04, "guest_Bader_charge_e": -2.91, "segregation_energy_eV": 0.09}}, {"form": "in place of Ni, 3.9 Å from the plane", "such_places_per_nm2": 1.92, "r²SCAN+rVV10": {"site_without_the_guest": {"neighbours": "8 Al at a mean 2.49 Å and 6 Ni at a mean 2.83 Å", "Voronoi_volume_A3": 11.8}, "guest_to_neighbours_A": {"Al": [2.5, 2.5, 2.51, 2.51, 2.51, 2.51, 2.58, 2.59], "Ni": [2.82, 2.82, 2.85, 2.85, 2.88, 2.88]}, "guest_Voronoi_volume_A3": 12.2, "largest_move_of_the_host_A": 0.08, "guest_Bader_charge_e": -2.91, "segregation_energy_eV": 0.09}}, {"form": "in place of Ni, 3.9 Å from the plane", "such_places_per_nm2": 0.96, "r²SCAN+rVV10": {"site_without_the_guest": {"neighbours": "8 Al at a mean 2.49 Å and 6 Ni at a mean 2.83 Å", "Voronoi_volume_A3": 11.8}, "guest_to_neighbours_A": {"Al": [2.5, 2.5, 2.51, 2.51, 2.51, 2.51, 2.58, 2.59], "Ni": [2.82, 2.82, 2.85, 2.85, 2.88, 2.88]}, "guest_Voronoi_volume_A3": 12.2, "largest_move_of_the_host_A": 0.04, "guest_Bader_charge_e": -2.91, "segregation_energy_eV": 0.09}}, {"form": "in place of Ni, 3.9 Å from the plane (the tightest site)", "such_places_per_nm2": 1.92, "r²SCAN+rVV10": {"site_without_the_guest": {"neighbours": "8 Al at a mean 2.50 Å and 6 Ni at a mean 2.83 Å", "Voronoi_volume_A3": 11.8}, "guest_to_neighbours_A": {"Al": [2.5, 2.5, 2.51, 2.51, 2.51, 2.51, 2.59, 2.59], "Ni": [2.82, 2.82, 2.85, 2.85, 2.88, 2.88]}, "guest_Voronoi_volume_A3": 12.2, "largest_move_of_the_host_A": 0.11, "guest_Bader_charge_e": -2.91, "segregation_energy_eV": 0.1}}, {"form": "in place of Ni, 3.9 Å from the plane", "such_places_per_nm2": 0.96, "r²SCAN+rVV10": {"site_without_the_guest": {"neighbours": "8 Al at a mean 2.49 Å and 6 Ni at a mean 2.83 Å", "Voronoi_volume_A3": 11.8}, "guest_to_neighbours_A": {"Al": [2.5, 2.5, 2.51, 2.51, 2.51, 2.51, 2.58, 2.59], "Ni": [2.82, 2.82, 2.85, 2.85, 2.88, 2.88]}, "guest_Voronoi_volume_A3": 12.2, "largest_move_of_the_host_A": 0.09, "guest_Bader_charge_e": -2.91, "segregation_energy_eV": 0.1}}, {"form": "in place of Ni, 1.9 Å from the plane (the roomiest site)", "such_places_per_nm2": 1.92, "r²SCAN+rVV10": {"site_without_the_guest": {"neighbours": "6 Al at a mean 2.45 Å and 4 Ni at a mean 2.83 Å", "Voronoi_volume_A3": 15.5}, "guest_to_neighbours_A": {"Al": [2.46, 2.46, 2.52, 2.52, 2.52, 2.52], "Ni": [2.87, 2.87, 2.9, 2.9]}, "guest_Voronoi_volume_A3": 16.2, "largest_move_of_the_host_A": 0.09, "guest_Bader_charge_e": -2.65, "segregation_energy_eV": 0.13}}], "lowest_form": {"segregation_energy_eV": {"r²SCAN+rVV10": 0.09, "rev-vdW-DF2": 0.1, "RPBE+D4": 0.08}, "agreement": "The methods agree on the sign. In r²SCAN+rVV10, rev-vdW-DF2 and RPBE+D4 the guest prefers the bulk. They span 0.02 eV, or 20% of the largest."}, "cohesion": {"method": "The cell is parted between its two materials by 13 Å of vacuum, with a dipole correction, and relaxed. The change in the work of separation is the guest's energy on the faces less that in its lowest form at the interface (Rice and Wang's measure), so a positive one strengthens it and a negative one embrittles it. This is ideal brittle parting, with no plasticity, and it matters only as far as the guest gathers there. r²SCAN+rVV10 relaxed 2 of the potential's forms on the faces. The two materials stay joined at the cell's second interface.", "lab_check": "This sort missed its lab check, of the sign of a guest's effect on adhesion. With the guest in the lowest form that counted on either face, r²SCAN (in some cases r²SCAN+rVV10) had the right sign in 12 of 13 cases where it lowers a measured adhesion, and in 6 of 11 where it raises one (3 of 11 before we found values on oxides' faces unsound, and stopped counting them). With the guest kept on the wire's face those were 9 of 13 and 9 of 11. Most of the measurements are loose, and a bare face can be far more reactive than a real one.", "with_the_guest_on_the_face_of_the_wire": {"form": "in place of Ni, 2.1 Å beneath the outermost plane of the face of NiAl", "r²SCAN+rVV10": {"site_without_the_guest": {"neighbours": "8 Al at a mean 2.49 Å and 6 Ni at a mean 2.83 Å", "Voronoi_volume_A3": 11.8}, "guest_to_neighbours_A": {"Al": [2.5, 2.5, 2.51, 2.51, 2.51, 2.51, 2.59, 2.59], "Ni": [2.82, 2.82, 2.85, 2.85, 2.88, 2.88]}, "guest_Voronoi_volume_A3": 12.2, "largest_move_of_the_host_A": 0.15, "guest_Bader_charge_e": -2.9, "change_in_work_function_eV": 0.0, "segregation_energy_eV": 0.09}, "change_in_work_of_separation_eV_per_guest": {"r²SCAN+rVV10": 0.0, "rev-vdW-DF2": 0.0, "RPBE+D4": 0.02}, "at_this_coverage": {"r²SCAN+rVV10": {"J_m2": 0.0, "percent_of_the_clean_work": 0.0}}, "agreement": "In r²SCAN+rVV10, rev-vdW-DF2 and RPBE+D4 the value is within 0.05 eV of zero."}, "with_the_guest_on_the_face_of_the_other_material": "No form there counted, so there's no value, though that parting may be the easier one."}, "structure": {"about": "The lowest form at the interface, relaxed in r²SCAN+rVV10, in Å, from the guest outwards. The interface is normal to z.", "cell": [[8.573, 0.0, 0.0], [0.0, 12.123, 0.0], [-4.121, 0.0, 20.717]], "atoms": "Ru 0.00 0.00 0.00; Al -1.45 0.00 -2.04; Al 1.45 0.00 -2.04; Al -1.45 2.05 0.03; Al 1.45 -2.05 0.03; Al -1.45 -2.05 0.03; Al 1.45 2.05 0.03; Al 1.45 0.00 2.14; Al -1.45 0.00 2.14; Ni 0.00 2.04 1.95; Ni 0.00 -2.04 1.95; Ni 0.00 -2.03 -2.00; Ni 0.00 2.03 -2.00; Ni -2.88 0.00 0.00; Ni 2.88 0.00 0.00; Ni -2.87 2.03 1.96; Ni -2.87 -2.03 1.95; Ni 2.87 -2.03 1.96; Ni 2.87 2.03 1.96; Ni -2.87 -2.03 -2.00; Ni -2.87 2.03 -2.00; Ni 2.87 -2.03 -2.00; Ni 2.87 2.03 -2.00; Ni 0.00 -4.05 0.00; Ni 0.00 4.05 0.00; Ni 0.00 0.00 -4.06; Al -1.43 -2.02 -4.03; Al 1.43 -2.02 -4.03; Al -1.43 2.02 -4.03; Al 1.43 2.02 -4.03; Al -1.43 -4.05 -2.01; Al 4.29 0.00 -2.02; Al 1.43 4.05 -2.01; Al 1.43 -4.05 -2.01; Al -1.43 4.05 -2.01; Al -4.29 2.03 0.03; Al -4.29 -2.03 0.02; Al 1.42 4.04 2.13; Al -1.42 -4.04 2.14; Al 1.42 -4.04 2.14; Al -1.42 4.04 2.14; Al -4.29 0.00 2.14; Ni -2.86 4.05 0.01; Ni -2.86 -4.05 0.01; Ni 2.86 -4.05 0.01; Ni 2.86 4.05 0.01; Ni -2.86 0.00 -4.05; Ni 2.86 0.00 -4.05; Ni 0.00 -4.03 -4.03; Ni 0.00 4.03 -4.03; C 0.65 0.01 5.68; C -0.78 0.01 5.68; C 1.37 -1.20 5.68; C 1.37 1.22 5.68; C -1.49 -1.20 5.68; C -1.49 1.22 5.68; C 0.65 -2.41 5.68; C 0.65 2.43 5.68; C -0.78 -2.41 5.68; Al 4.29 -2.02 -4.03; Al 4.29 2.02 -4.03; C -0.78 2.43 5.68; Al -1.43 -6.06 0.02; Al 1.43 6.06 0.02; Al 4.29 -4.05 -2.01; Al 4.29 4.05 -2.01; Al -1.43 0.00 -6.07; Al 1.43 0.00 -6.07; Al -4.29 4.06 2.12; Al -4.29 -4.06 2.12; Ni 0.00 6.06 1.93; Ni 0.00 -2.02 -6.04; Ni 0.00 2.02 -6.04; Ni 0.00 -6.06 -1.99; Ni -2.86 -4.04 -4.04; Ni 2.86 -4.04 -4.04; Ni -2.86 4.04 -4.04; Ni 2.86 4.04 -4.04; C 2.79 -1.20 5.68; C 2.79 1.22 5.67; C -2.92 -1.20 5.68; C -2.92 1.22 5.68; C -3.64 0.01 5.67; C 1.37 -3.63 5.67; C 1.37 3.65 5.67; C -1.49 -3.63 5.67; C -1.49 3.65 5.67; Ni 2.84 6.06 1.94; Ni -2.84 -6.06 1.94; Ni -2.86 -2.02 -6.04; Ni -2.86 2.02 -6.04; Ni 2.86 -2.02 -6.04; Ni 2.86 2.02 -6.04; Ni -2.86 -6.06 -1.99; Ni 2.86 6.06 -1.99; C -3.64 -2.42 5.67; C -3.64 2.43 5.67; C 2.79 -3.63 5.67; C 2.79 3.65 5.67; C -2.92 -3.63 5.67; C -2.92 3.65 5.67; Al -1.42 -6.06 -4.03; Al 1.42 -6.06 -4.03; Al 1.43 -4.04 -6.06; Al -1.43 -4.04 -6.06; Al 1.43 4.04 -6.06; Al -1.43 4.04 -6.06; Al -4.29 6.06 0.03; Al 4.29 0.00 -6.07; C 0.65 -4.84 5.67; C 0.65 4.86 5.67; C -0.78 -4.84 5.67; C -0.78 4.86 5.67; C -5.06 0.01 5.67; Ni 0.00 0.00 -7.98; C -5.06 -2.42 5.67; C -5.06 2.43 5.67; C -3.64 -4.84 5.67; C -3.64 4.86 5.67; C 1.37 -6.05 5.67; C -1.50 -6.05 5.67; Al 4.29 -6.06 -4.03; Al 4.29 -4.04 -6.06; Al 4.29 4.04 -6.06; Ni 2.86 0.00 -7.98; Al -1.43 -2.02 -8.16; Al 1.43 -2.02 -8.16; Al -1.43 2.02 -8.16; Al 1.43 2.02 -8.16; Ni 0.00 -6.06 -6.04; C 2.79 -6.05 5.67; C -2.92 -6.05 5.67; Ni 0.00 -4.04 -7.98; Ni 0.00 4.04 -7.98; C -5.06 -4.84 5.67; Ni -2.86 -6.06 -6.04; Ni 2.86 -6.06 -6.04; C -5.06 4.86 5.67; C -0.77 0.00 9.01; C -0.06 -1.21 9.01; C -0.06 1.21 9.01; C 1.37 -1.21 9.01; C 1.37 1.21 9.01; C 2.09 0.00 9.01; C -2.20 0.00 9.01; C -0.77 -2.42 9.01; C -0.77 2.43 9.01; Ni 2.86 -4.04 -7.98; Ni 2.86 4.04 -7.98; Al 4.29 -2.02 -8.15; Al 4.29 2.02 -8.15; C -2.92 -1.21 9.01; C -2.92 1.21 9.01; C 2.09 -2.42 9.01; C 2.09 2.43 9.01; C -2.20 -2.42 9.01; C -2.20 2.43 9.01; C -0.06 -3.64 9.00; C -0.06 3.64 9.00; C 1.37 -3.64 9.01; C 1.37 3.64 9.01; Ni 5.72 0.00 -7.98; C -4.34 -1.21 9.01; C -4.34 1.21 9.01; C -2.92 -3.64 9.00; C -2.92 3.64 9.00; C -0.77 -4.85 9.00; C -0.77 4.85 9.00; Al -1.43 -6.06 -8.15; Al 1.43 -6.06 -8.16; C -5.06 0.00 9.01; C 2.09 -4.85 9.01; C 2.09 4.85 9.01; C -2.20 -4.85 9.00; C -2.20 4.85 9.00; Ni 5.71 -4.04 -7.98; Ni 5.71 4.04 -7.98; C -5.06 -2.42 9.01; C -5.06 2.43 9.01; C -4.34 -3.64 9.01; C -4.34 3.64 9.01; C -0.06 -6.06 9.01; C 1.37 -6.06 9.01; Al 4.29 -6.06 -8.16; C -2.92 -6.06 9.00; C -5.06 -4.85 9.00; C -5.06 4.85 9.00; C -4.34 -6.06 9.00"}, "run_times": ["r²SCAN+rVV10 stresses of the perfect crystal, for its lattice, in the DFT code (2 atoms): 11 s on 16 vCPUs (AMD EPYC).", "relaxations with the learned potential PET-MAD, which propose the guest's sites, 3 runs (128 to 188 atoms): 67 to 573 s each on 16 vCPUs (AMD EPYC).", "r²SCAN+rVV10 relaxation, 22 runs (128 to 188 atoms): 196 to 1,950 s each on 8 vCPUs (AMD EPYC, Intel Xeon).", "r²SCAN+rVV10 single point, with a search for lower electronic states, in the DFT code, 10 runs (128 to 188 atoms): 189 to 2,023 s each on 16 vCPUs (AMD EPYC, Intel Xeon).", "rev-vdW-DF2 stresses of the perfect crystal, for its lattice, in the DFT code (2 atoms): 11 s on 16 vCPUs (AMD EPYC).", "rev-vdW-DF2 single point, with a search for lower electronic states, in the DFT code, 2 runs (128 atoms): 89 to 104 s each on 16 vCPUs (AMD EPYC, Intel Xeon).", "RPBE+D4 stresses of the perfect crystal, for its lattice, in the DFT code (2 atoms): 8 s on 16 vCPUs (AMD EPYC).", "RPBE+D4 single point, with a search for lower electronic states, in the DFT code, 2 runs (128 atoms): 62 to 98 s each on 16 vCPUs (AMD EPYC).", "rev-vdW-DF2 single point, with a search for lower electronic states, in the DFT code, 2 runs (188 atoms): 23 to 28 s each on one H100.", "rev-vdW-DF2 single point, with a search for lower electronic states, in the DFT code, 2 runs (188 atoms): 20 to 24 s each on one H200.", "RPBE+D4 single point, with a search for lower electronic states, in the DFT code, 2 runs (188 atoms): 20 to 27 s each on one H100.", "RPBE+D4 single point, with a search for lower electronic states, in the DFT code, 2 runs (188 atoms): 18 to 23 s each on one H200.", "r²SCAN+rVV10 single point, with a search for lower electronic states, in the DFT code (188 atoms): 57 s on one H200.", "r²SCAN+rVV10 single point, with a search for lower electronic states, in the DFT code, 2 runs (188 atoms): 60 to 64 s each on one H100."]}